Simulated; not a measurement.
{"material": "amorphous SiO₂/largely crystalline HfO₂ with an oxide layer of 75% Sm and 25% Ga", "family": "dipole layers between amorphous silica and largely crystalline hafnia", "design": {"dopant": "Sm", "codopant": "Ga", "share": 25}, "added_cations_1e14_per_cm2": {"Ga": 1.81, "Sm": 5.44}, "method": "Learned potentials made this structure. NEP89 quenched the two films, and PET-MAD relaxed them, and then, with every mass set to 25 u, melted the middle of the stack at 5000 K, held it at 3200 K for 4.5 ps, cooled it to 1400 K in 9 ps and then to 100 K, and relaxed it. r²SCAN in our DFT code at 500 eV (PAW, Γ point, dipole correction) then relaxed it for up to 12 steps, towards 0.12 eV/Å. Atoms tagged 0 stayed where the potentials put them, and those tagged 2 moved as one body. The undoped stacks' and crystalline oxides' values were calculated beforehand in our DFT code, with the same PAW files. A threshold shift is the vacuum step of a blank, which is the same stack with a layer of HfO₂, less this stack's. The learned potential is poor for open 4f shells, so it melted Y in place of Sm, and only the DFT relaxation tells the two apart. There Sm is trivalent, with its 4f electrons held in the core, so their levels are left out of the gap.", "check_against_measurements": "This method missed its check: for six elements, differences between mean shifts were 0.32 V off, where 0.25 was allowed and predicting no change gives 0.44. That supports a large change's direction, and not its size. The other quantities are unchecked. No measured shift was compared for Ga. No measured shift was compared for Sm.", "limits": "There is no silicon channel, gate metal or fixed charge, and the layer was put at the interface by hand. The potentials have no explicit long-range electrostatics. PET-MAD's energies favour large dipoles more than r²SCAN's do, so it probably exaggerates differences between layers. The slab's free faces can set its gap. The melt's height is fixed by an assumed volume for each oxide, which the added thickness mostly repeats.", "note": "This is one small glass. Its step scatters from glass to glass by 0.6 to 1.2 V, depending on the layer, so only the mean of many is a prediction. A state's shares are as our DFT code divides it among the atoms, and another division would give other shares.", "caution": "Some of these results are doubtful; see the notes after them.", "zero_of_the_shifts": "The blank only adds HfO₂ to HfO₂, which should shift nothing, yet its vacuum step lies 0.26 ± 0.05 V from that of the stack with no layer, for an unknown cause. So the zero of these shifts is unsure by about that much, and those from the blank were mostly more negative than the measured ones.", "threshold_shift_of_all_cells_V": {"mean": -0.354, "standard_error": 0.072, "cells": 126, "mean_from_the_stack_with_no_layer": -0.102}, "r2SCAN": {"vacuum_step_hafnia_less_silica_eV": -1.882, "slab_gap_eV": 3.64, "highest_filled_state_shares": {"O": 0.93, "Si": 0.02, "Hf": 0.0, "Sm": 0.05, "Ga": 0.0}, "lowest_empty_state_shares": {"O": 0.4, "Si": 0.0, "Hf": 0.6, "Sm": 0.0, "Ga": 0.0}, "threshold_shift_V": 0.274, "largest_force_left_eV_per_angstrom": 0.503, "dopants": {"Ga": {"effective_coordination_number": 4.68, "oxygen_bond_angstrom": 1.929, "share_of_its_oxygens_on_Si": 0.3, "share_of_its_oxygens_on_Hf": 0.6}, "Sm": {"effective_coordination_number": 4.97, "oxygen_bond_angstrom": 2.317, "share_of_its_oxygens_on_Si": 0.27, "share_of_its_oxygens_on_Hf": 0.59}}, "Si_O_Si_bridges": 43, "oxygens_on_one_Si": 10, "O_O_bonds": 0}, "structure_from_the_learned_potentials": {"cell_angstrom": [10.5, 10.5, 29.0], "elements": "O O O Si O Si O Si O O O Si Si O Si O Si O O Si O O O Si Si O O O Si Si O Si O Si O Si O Si O Si O O Si O Si O O O O Si O O O O O O O O O O Si O Si O Si O O O O O Si O Hf Hf O Hf O O O O O O Hf O Hf Hf O Hf O Hf O O O O O Hf Hf Hf O O Hf O Hf O O O O Hf Hf O O O Hf O O O Hf O O Hf O O O Hf O O O O O O Hf O Hf O O O Hf O O Hf O O Hf O O Sm Sm O O Sm Ga O Sm O Sm Sm O Ga O O O O O O", "tags": "11101001101000111110100100000011100101010110010010110101001111001000111022211212212212111122111211121212112121212212112221222121211121221212122111111111111111111111", "positions_angstrom": [[2.264, 5.556, 9.742], [1.028, 1.884, 12.464], [4.51, 0.173, 9.778], [3.048, 6.274, 8.499], [5.685, 5.566, 9.711], [3.704, 4.766, 6.033], [3.866, 1.414, 7.544], [4.75, 0.383, 11.36], [2.46, 7.93, 14.165], [5.513, 8.206, 5.419], [6.586, 8.101, 13.182], [8.765, 9.824, 6.352], [5.03, 0.634, 8.361], [2.208, 0.648, 5.595], [3.224, 6.694, 13.54], [5.789, 3.292, 13.973], [5.622, 7.083, 9.111], [2.255, 5.698, 12.613], [8.293, 1.644, 9.952], [8.962, 6.721, 6.543], [7.868, 6.308, 14.762], [8.94, 5.704, 7.822], [10.147, 10.12, 5.507], [0.635, 5.778, 12.366], [7.987, 1.631, 8.338], [7.657, 6.452, 5.572], [0.04, 3.918, 8.98], [5.44, 9.821, 7.469], [5.764, 9.775, 5.862], [8.961, 4.293, 8.619], [3.537, 1.411, 11.812], [5.463, 8.087, 12.017], [2.254, 3.132, 10.46], [3.611, 1.467, 5.944], [2.461, 5.691, 5.431], [7.338, 7.792, 14.585], [8.666, 0.412, 7.541], [7.301, 2.051, 11.203], [1.766, 6.825, 7.677], [1.063, 9.838, 9.26], [6.324, 6.992, 7.616], [8.149, 4.602, 9.95], [1.951, 1.684, 11.189], [6.371, 1.542, 8.411], [6.106, 6.777, 6.011], [10.13, 9.366, 9.962], [8.414, 3.063, 7.689], [5.112, 5.533, 5.608], [0.514, 9.529, 12.537], [1.471, 6.856, 6.068], [6.038, 7.954, 10.451], [1.87, 8.729, 10.21], [4.819, 0.511, 5.267], [0.32, 4.608, 11.332], [8.879, 8.308, 6.948], [6.164, 3.204, 10.775], [3.632, 4.993, 7.654], [3.628, 3.132, 5.621], [0.151, 7.148, 11.667], [1.529, 0.768, 9.906], [0.508, 8.66, 11.211], [4.624, 9.474, 12.102], [1.202, 9.896, 6.014], [1.726, 8.403, 5.534], [6.71, 4.739, 10.66], [1.096, 9.805, 7.618], [4.09, 7.516, 8.697], [7.354, 10.024, 5.535], [6.89, 5.309, 12.15], [8.178, 2.618, 12.416], [1.222, 4.32, 10.03], [10.402, 6.494, 5.801], [4.132, 9.432, 23.299], [9.388, 9.427, 23.311], [5.278, 0.679, 23.733], [2.938, 9.605, 19.54], [0.501, 4.122, 16.133], [0.352, 2.427, 21.915], [2.063, 7.706, 19.939], [5.604, 5.93, 21.914], [5.274, 4.181, 23.728], [6.899, 5.76, 18.061], [4.128, 5.928, 23.298], [8.134, 2.427, 21.728], [7.954, 10.017, 16.221], [1.469, 0.679, 22.197], [4.142, 1.005, 19.309], [9.604, 5.583, 15.535], [4.391, 6.949, 12.41], [8.316, 5.87, 19.543], [0.355, 9.428, 21.916], [8.13, 5.93, 21.727], [1.828, 2.524, 17.922], [9.46, 4.155, 19.796], [4.175, 4.078, 19.523], [1.464, 7.677, 22.193], [5.833, 0.507, 18.42], [2.87, 2.487, 19.633], [4.998, 3.74, 16.914], [2.838, 0.683, 23.672], [0.416, 0.721, 17.682], [0.031, 7.673, 23.726], [3.008, 5.829, 19.57], [5.274, 7.679, 23.73], [1.628, 4.18, 20.055], [6.104, 0.539, 16.444], [8.092, 0.679, 23.69], [5.991, 7.625, 18.042], [4.129, 2.428, 23.301], [1.722, 9.598, 17.98], [2.877, 5.925, 21.71], [7.204, 9.446, 18.16], [1.466, 4.177, 22.194], [2.883, 9.439, 21.711], [1.735, 0.728, 20.08], [5.609, 9.432, 21.919], [8.401, 2.371, 19.6], [9.57, 5.712, 17.761], [2.835, 4.18, 23.667], [9.386, 2.424, 23.311], [0.349, 5.926, 21.911], [6.941, 7.615, 19.968], [8.089, 7.679, 23.684], [6.72, 4.179, 22.21], [0.031, 4.176, 23.729], [4.7, 9.184, 18.622], [2.882, 2.426, 21.71], [9.532, 7.653, 19.602], [2.835, 7.681, 23.662], [9.558, 0.616, 19.646], [8.546, 9.414, 19.667], [8.568, 8.904, 14.666], [9.384, 5.925, 23.31], [6.863, 2.424, 18.236], [8.088, 4.178, 23.684], [8.138, 9.436, 21.728], [0.334, 4.095, 18.226], [0.036, 0.676, 23.731], [1.833, 5.646, 17.942], [6.724, 0.68, 22.214], [7.012, 0.628, 20.108], [5.608, 2.429, 21.92], [6.719, 7.68, 22.211], [6.953, 4.205, 20.098], [6.529, 8.159, 16.012], [3.846, 3.663, 13.068], [0.513, 7.626, 17.942], [2.545, 3.058, 14.572], [0.73, 0.631, 15.719], [0.646, 9.073, 14.573], [7.43, 4.043, 13.379], [8.489, 3.844, 14.911], [0.281, 2.471, 14.44], [4.376, 6.562, 18.392], [2.996, 4.367, 16.201], [6.775, 2.616, 15.855], [0.126, 7.322, 15.847], [5.8, 4.184, 18.529], [6.266, 0.867, 11.644], [10.43, 5.402, 13.737], [9.599, 9.608, 17.495], [9.698, 2.415, 17.946], [8.549, 1.218, 15.604], [3.805, 5.56, 14.562]]}, "structure_after_r2SCAN": {"cell_angstrom": [10.5, 10.5, 29.0], "elements": "O O O Si O Si O Si O O O Si Si O Si O Si O O Si O O O Si Si O O O Si Si O Si O Si O Si O Si O Si O O Si O Si O O O O Si O O O O O O O O O O Si O Si O Si O O O O O Si O Hf Hf O Hf O O O O O O Hf O Hf Hf O Hf O Hf O O O O O Hf Hf Hf O O Hf O Hf O O O O Hf Hf O O O Hf O O O Hf O O Hf O O O Hf O O O O O O Hf O Hf O O O Hf O O Hf O O Hf O O Sm Sm O O Sm Ga O Sm O Sm Sm O Ga O O O O O O", "tags": "11101001101000111110100100000011100101010110010010110101001111001000111022211212212212111122111211121212112121212212112221222121211121221212122111111111111111111111", "positions_angstrom": [[2.302, 5.5, 9.753], [0.889, 1.548, 12.276], [4.559, 0.181, 9.79], [3.048, 6.274, 8.499], [5.646, 5.548, 9.628], [3.704, 4.766, 6.033], [3.866, 1.414, 7.544], [4.777, 0.42, 11.366], [2.708, 8.272, 14.145], [5.513, 8.206, 5.419], [6.378, 7.961, 13.098], [8.765, 9.824, 6.352], [5.03, 0.634, 8.361], [2.208, 0.648, 5.595], [3.065, 6.944, 13.384], [5.731, 3.53, 13.768], [5.613, 7.082, 9.072], [1.76, 6.342, 12.617], [8.276, 1.693, 9.966], [8.962, 6.721, 6.543], [7.558, 6.066, 14.629], [8.94, 5.704, 7.822], [10.147, 10.12, 5.507], [0.29, 5.906, 12.149], [7.987, 1.631, 8.338], [7.657, 6.452, 5.572], [0.04, 3.918, 8.98], [5.44, 9.821, 7.469], [5.764, 9.775, 5.862], [8.961, 4.293, 8.619], [3.538, 1.407, 11.79], [5.337, 8.058, 11.882], [2.257, 3.057, 10.438], [3.611, 1.467, 5.944], [2.461, 5.691, 5.431], [7.129, 7.6, 14.459], [8.666, 0.412, 7.541], [7.303, 2.131, 11.223], [1.766, 6.825, 7.677], [1.034, 9.809, 9.226], [6.324, 6.992, 7.616], [8.153, 4.602, 9.95], [1.972, 1.578, 11.135], [6.371, 1.542, 8.411], [6.106, 6.777, 6.011], [10.023, 9.483, 9.825], [8.414, 3.063, 7.689], [5.112, 5.533, 5.608], [0.239, 9.098, 12.4], [1.471, 6.856, 6.068], [6.035, 7.961, 10.385], [1.665, 8.55, 10.099], [4.819, 0.511, 5.267], [0.461, 4.504, 11.406], [8.879, 8.308, 6.948], [6.133, 3.245, 10.753], [3.632, 4.993, 7.654], [3.628, 3.132, 5.621], [-0.327, 6.955, 11.076], [1.689, 0.66, 9.825], [0.212, 8.478, 10.952], [4.623, 9.496, 12.061], [1.202, 9.896, 6.014], [1.726, 8.403, 5.534], [6.689, 4.771, 10.582], [1.096, 9.805, 7.618], [4.09, 7.516, 8.697], [7.354, 10.024, 5.535], [6.796, 5.451, 12.017], [8.165, 2.786, 12.416], [1.246, 4.268, 10.021], [10.402, 6.494, 5.801], [4.111, 9.391, 23.045], [9.368, 9.386, 23.057], [5.258, 0.638, 23.479], [2.919, 9.598, 19.29], [0.405, 4.158, 15.852], [0.331, 2.386, 21.66], [2.048, 7.687, 19.695], [5.583, 5.89, 21.66], [5.254, 4.141, 23.474], [6.804, 5.708, 17.854], [4.107, 5.887, 23.044], [8.114, 2.386, 21.474], [7.933, 9.908, 15.923], [1.449, 0.638, 21.942], [4.081, 0.992, 18.934], [9.525, 5.582, 15.361], [4.151, 6.975, 12.119], [8.255, 5.834, 19.302], [0.334, 9.388, 21.662], [8.109, 5.89, 21.473], [1.761, 2.519, 17.682], [9.414, 4.124, 19.545], [4.145, 4.058, 19.29], [1.443, 7.637, 21.938], [5.814, 0.438, 18.159], [2.841, 2.468, 19.371], [4.939, 3.643, 16.675], [2.817, 0.643, 23.417], [0.414, 0.744, 17.45], [0.011, 7.632, 23.472], [2.955, 5.787, 19.313], [5.253, 7.638, 23.475], [1.58, 4.132, 19.81], [6.087, 0.407, 16.194], [8.072, 0.638, 23.435], [5.906, 7.572, 17.836], [4.108, 2.387, 23.047], [1.75, 9.624, 17.706], [2.856, 5.884, 21.455], [7.207, 9.374, 17.899], [1.445, 4.136, 21.94], [2.862, 9.399, 21.457], [1.713, 0.711, 19.834], [5.589, 9.391, 21.665], [8.357, 2.334, 19.337], [9.473, 5.704, 17.532], [2.814, 4.139, 23.413], [9.365, 2.384, 23.056], [0.328, 5.885, 21.656], [6.893, 7.572, 19.747], [8.068, 7.639, 23.43], [6.699, 4.139, 21.956], [0.01, 4.135, 23.474], [4.703, 9.147, 18.478], [2.861, 2.386, 21.456], [9.467, 7.618, 19.394], [2.814, 7.64, 23.407], [9.524, 0.566, 19.374], [8.49, 9.381, 19.437], [8.43, 8.599, 14.525], [9.363, 5.884, 23.056], [6.828, 2.34, 17.981], [8.067, 4.137, 23.43], [8.117, 9.396, 21.474], [0.267, 4.068, 17.971], [0.015, 0.635, 23.477], [1.757, 5.587, 17.72], [6.703, 0.639, 21.959], [6.979, 0.572, 19.859], [5.588, 2.388, 21.666], [6.698, 7.639, 21.957], [6.915, 4.128, 19.842], [6.358, 8.037, 15.854], [3.898, 3.945, 12.623], [0.513, 7.622, 17.719], [2.447, 3.225, 14.022], [0.714, 0.786, 15.535], [0.721, 9.166, 14.449], [7.4, 4.372, 13.374], [8.474, 3.789, 14.847], [-0.113, 2.429, 14.089], [4.264, 6.553, 18.11], [2.902, 4.29, 15.847], [6.683, 2.512, 15.523], [0.185, 7.229, 15.57], [5.751, 4.101, 18.263], [6.276, 0.942, 11.697], [9.881, 5.549, 13.399], [9.616, 9.6, 17.142], [9.624, 2.386, 17.677], [8.519, 1.021, 15.1], [3.638, 5.72, 14.278]]}, "notes_on_the_results": {"known_limit": "Where our DFT code holds a lanthanide's 4f shell in the core, it uses pslibrary's PAW files with an added f projector. That projector was set by agreement with VASP, so a repeat in VASP isn't wholly independent. "}, "run_times": ["melt and quench of 2 cells with the learned potential PET-MAD, 64 runs (164 atoms): 3,313 to 5,301 s each on 4 vCPUs (AMD EPYC, Intel Xeon).", "r²SCAN relaxation in our DFT code, 128 runs (164 atoms): 157 to 1,051 s each on 16 vCPUs (AMD EPYC, Intel Xeon).", "HSE06 single point in our DFT code, 4 runs (164 atoms): 526 to 1,251 s each on 16 vCPUs (AMD EPYC, Intel Xeon)."]}